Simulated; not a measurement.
{"formula": "GeAsP", "space_group": "P1", "property": "one free layer's structure and bands, and the energy to peel it off the crystal", "method": {"name": "r²SCAN+rVV10, with HSE06 for the gap that is marked so", "program": "dft", "known_error": "In our tests its exfoliation energies lay within the wide scatter of measurements for three crystals and 35% under the one measurement for a fourth, the gaps of 11 monolayers were on average a fifth narrower than tunnelling spectra give on a substrate (which itself narrows them), and the ionisation energies of three dichalcogenides were within 0.15 eV of the usual values on a substrate, so that with the narrow gaps their affinities came out 0.4 to 0.6 eV too large, while wide-gap BN's ionisation energy was 1.5 eV too small. Those tests were all without HSE06."}, "notes": ["Energies are for each Å² that the layer has in the crystal.", "A layer's two faces differ, and the crystal's layers all point one way, so the free layer's energy includes that of the field across it, which the crystal lacks.", "Here k is in the reciprocal vectors of the layer's cell.", "The layer is polar, so its ionisation energies and affinities are for its lower face and then its upper one, by the heights in its structure.", "The layer's values leave out spin–orbit coupling.", "The layer was relaxed with about 14 Å of vacuum between its images, keeping its symmetry, and wasn't tested for distortions or unstable vibrations. Its cell is converged to about 0.3% by its stress, with any steps made between relaxations in fixed cells.", "The space group and the ground state are the bulk crystal's, as are the sizes of the errors in the later notes, though their warnings about the method hold for the layer too."], "caution": "Some of these results are doubtful; see the notes after them.", "structure": {"free_layer": {"layer_group_in_its_standard_setting": "p1", "cell": {"a": 4.96, "b": 4.964, "gamma": 90.33}, "columns": ["element", "x", "y", "height_Å"], "atoms": [["Ge", 0.1726, 0.6586, -1.603], ["Ge", 0.9992, 0.997, 0.014], ["As", 0.3314, 0.1856, 1.598], ["As", 0.6646, 0.8226, 1.603], ["P", 0.8055, 0.339, -1.232], ["P", 0.4939, 0.5044, 0.075]], "relaxed_in": "r²SCAN+rVV10"}, "bulk_crystal": {"cell": {"a": 5.039, "b": 5.047, "c": 5.264, "alpha": 89.6, "beta": 89.55, "gamma": 89.56}, "sites": [["Ge", "1a", 0, 0, 0], ["Ge", "1a", 0.1614, 0.3398, 0.3006], ["As", "1a", 0.3354, 0.8219, 0.7036], ["As", "1a", 0.6682, 0.1746, 0.7043], ["P", "1a", 0.4981, 0.4974, 0.9907], ["P", "1a", 0.8096, 0.6591, 0.2355]], "relaxed_in": "r²SCAN+rVV10", "starting_structure": "a calculated one from the Alexandria database"}}, "values": {"exfoliation_energy_meV_per_Å2": 26.3, "exfoliation_energy_meV_per_atom": 111, "layer_band_gap_eV": 1.59, "layer_gap_is_direct": null, "layer_least_direct_gap_eV": 1.68, "layer_least_direct_gap_at": "k = (0.5, 0)", "layer_band_gap_hse06_eV": 2.02, "layer_ionisation_energy_eV": [5.68, 5.24], "layer_electron_affinity_eV": [4.09, 3.65], "layer_step_in_vacuum_level_eV": 0.44, "layer_magnetic_order": "none", "layer_thickness_between_outermost_nuclei_Å": 3.21, "layer_strain_when_freed_percent": {"least": -1.7, "greatest": -1.5}, "layer_spacing_in_the_crystal_Å": 5.26, "shortest_contact_between_layers_Å": 3.36}, "ground_state": {"method": "r²SCAN+rVV10", "program": "dft", "energy_above_hull_meV_per_atom": 97, "magnetic_order": "none"}, "notes_on_the_results": {"notes": ["The layer's gap comes out indirect, with its valence top at k = (0.5, 0) and its conduction bottom at a point near k = (0.21, −0.25), but by under 0.1 eV, too little for the method to settle.", "In HSE06, by the DFT code, at the same positions and without spin–orbit coupling or a dipole correction, the layer's gap is 2.02 eV, indirect by 0.12 eV. The crystal's gap in HSE06 is 0.67 eV.", "The shortest contact between the crystal's layers is Ge–As, which may be partly a chemical bond, unlike those in the van der Waals crystals of our tests.", "The remaining notes are on the crystal's structure and ground state.", "In r²SCAN+rVV10, a gap as narrow as this crystal's is often half the real one, or less."]}, "run_times": {"this_property": ["r²SCAN+rVV10 single point, 5 runs (6 atoms): from 9 s (36 k-points, cell with vacuum) to 27 s (252 k-points) on 4 vCPUs, summing to 85 s.", "r²SCAN+rVV10 relaxation in a fixed cell, 5 runs (6 atoms, 36 k-points, cell with vacuum): from 6 s (5 steps) to 10 s (6 steps) on 16 vCPUs (AMD EPYC), summing to 34 s.", "r²SCAN+rVV10 single point with band energies, 3 runs (6 atoms, 25 k-points, cell with vacuum): from 8 s (bands at 102 k-points) to 11 s (bands at 84 k-points) on 16 vCPUs (AMD EPYC), summing to 27 s.", "HSE06 single point with band energies (6 atoms, 30 k-points, bands at 7 k-points): 43 s on 32 vCPUs (Intel Xeon).", "HSE06 single point with band energies (6 atoms, 108 k-points, bands at 9 k-points): 17 s on 16 vCPUs (AMD EPYC).", "Together these used 49 vCPU-minutes."]}}